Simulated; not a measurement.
{"material": "amorphous SiO₂/largely crystalline HfO₂ with an oxide layer of 50% Bi and 50% La", "family": "dipole layers between amorphous silica and largely crystalline hafnia", "design": {"dopant": "La", "codopant": "Bi", "share": 50}, "added_cations_1e14_per_cm2": {"Bi": 3.63, "La": 3.63}, "method": "Learned potentials made this structure. NEP89 quenched the two films, and PET-MAD relaxed them, and then, with every mass set to 25 u, melted the middle of the stack at 5000 K, held it at 3200 K for 4.5 ps, cooled it to 1400 K in 9 ps and then to 100 K, and relaxed it. r²SCAN at 500 eV (PAW, Γ point, dipole correction) then relaxed it for up to 12 steps, towards 0.12 eV/Å. Atoms tagged 0 stayed where the potentials put them, and those tagged 2 moved as one body. The undoped stacks' and crystalline oxides' values were calculated beforehand in the DFT code, with the same PAW files. A threshold shift is the vacuum step of a blank, which is the same stack with a layer of HfO₂, less this stack's.", "check_against_measurements": "This method missed its check: for six elements, differences between mean shifts were 0.32 V off, where 0.25 was allowed and predicting no change gives 0.44. That supports a large change's direction, and not its size. The other quantities are unchecked. No measured shift was compared for Bi.", "limits": "There is no silicon channel, gate metal or fixed charge, and the layer was put at the interface by hand. The potentials have no explicit long-range electrostatics. PET-MAD's energies favour large dipoles more than r²SCAN's do, so it probably exaggerates differences between layers. The slab's free faces can set its gap. The melt's height is fixed by an assumed volume for each oxide, which the added thickness mostly repeats.", "note": "This is one small glass. Its step scatters from glass to glass by 0.6 to 1.2 V, depending on the layer, so only the mean of many is a prediction. A state's shares are as the DFT code divides it among the atoms, and another division would give other shares.", "zero_of_the_shifts": "The blank only adds HfO₂ to HfO₂, which should shift nothing, yet its vacuum step lies 0.26 ± 0.05 V from that of the stack with no layer, for an unknown cause. So the zero of these shifts is unsure by about that much, and those from the blank were mostly more negative than the measured ones.", "threshold_shift_of_all_cells_V": {"mean": -0.727, "standard_error": 0.077, "cells": 128, "mean_from_the_stack_with_no_layer": -0.463}, "r2SCAN": {"vacuum_step_hafnia_less_silica_eV": -2.72, "slab_gap_eV": 1.987, "highest_filled_state_shares": {"O": 0.93, "Si": 0.07, "Hf": 0.0, "Bi": 0.0, "La": 0.0}, "lowest_empty_state_shares": {"O": 0.34, "Si": 0.01, "Hf": 0.23, "Bi": 0.15, "La": 0.28}, "threshold_shift_V": 1.22, "largest_force_left_eV_per_angstrom": 0.055, "dopants": {"Bi": {"effective_coordination_number": 4.28, "oxygen_bond_angstrom": 2.257, "share_of_its_oxygens_on_Si": 0.6, "share_of_its_oxygens_on_Hf": 0.27}, "La": {"effective_coordination_number": 4.96, "oxygen_bond_angstrom": 2.435, "share_of_its_oxygens_on_Si": 0.76, "share_of_its_oxygens_on_Hf": 0.19}}, "Si_O_Si_bridges": 39, "oxygens_on_one_Si": 18, "O_O_bonds": 0}, "structure_from_the_learned_potentials": {"cell_angstrom": [10.5, 10.5, 30.0], "elements": "O Si O O O O Si O O O Si O O O Si O O Si O Si O Si O O O Si O Si Si O Si Si O O O O Si O O O O O Si O O O O O Si Si Si Si O O O O O O O O Si O O Si Si Si O O Si O Si O O Hf O Hf Hf Hf Hf O Hf O Hf Hf O O Hf O Hf O Hf O Hf O O Hf O O O Hf O Hf O O O O O O O O O O Hf O O O O O O O O O O O Hf Hf Hf O Hf O O Hf O O O O Hf O Hf O Hf O O O Bi O O O Bi La Bi O La O O La O O La Bi O O O O", "tags": "01010000100110100100010101110100001000111101111011010101101111101001001111221122122112121211222211111221222112212122211112221221111212111222212111111111111111111111", "positions_angstrom": [[2.121, 7.28, 5.473], [6.506, 8.58, 10.211], [10.264, 1.556, 8.208], [4.277, 1.685, 17.362], [2.691, 8.242, 7.962], [8.355, 8.876, 7.027], [4.831, 10.38, 6.356], [0.05, 10.174, 6.247], [9.858, 3.197, 12.717], [6.27, 8.581, 8.595], [0.687, 0.964, 6.984], [5.162, 7.534, 13.594], [1.683, 2.518, 9.919], [10.127, 7.461, 5.844], [1.561, 8.207, 11.446], [0.096, 8.623, 8.26], [5.405, 4.219, 6.623], [5.059, 5.048, 10.353], [1.073, 3.748, 7.813], [0.381, 2.865, 8.967], [3.674, 9.359, 5.778], [10.131, 4.197, 11.436], [3.021, 3.514, 5.95], [7.278, 7.256, 10.769], [0.8, 4.905, 5.489], [4.699, 1.156, 15.856], [7.115, 4.997, 16.258], [2.405, 3.352, 11.098], [0.868, 6.426, 6.056], [3.938, 3.875, 10.708], [1.425, 3.586, 6.237], [3.498, 0.993, 8.579], [4.831, 1.484, 5.882], [4.603, 10.494, 7.949], [7.272, 9.929, 10.753], [6.742, 6.724, 6.865], [9.913, 8.779, 6.797], [4.023, 2.496, 8.181], [3.702, 0.873, 10.159], [4.24, 5.029, 17.018], [1.224, 10.421, 13.653], [9.07, 5.422, 11.546], [6.857, 8.356, 7.109], [6.545, 4.696, 10.941], [2.919, 7.943, 12.32], [9.823, 3.452, 10.024], [8.283, 5.552, 8.94], [1.055, 6.288, 7.675], [3.104, 5.064, 15.738], [7.85, 5.729, 10.411], [1.317, 7.613, 8.565], [10.449, 9.505, 13.267], [0.813, 2.128, 5.834], [0.377, 8.077, 12.567], [2.126, 0.716, 7.727], [9.726, 9.044, 14.684], [2.69, 2.419, 12.406], [6.137, 9.443, 6.113], [7.087, 9.85, 13.452], [1.41, 7.258, 10.148], [4.499, 7.547, 12.145], [1.261, 4.488, 11.501], [2.584, 9.797, 18.747], [5.452, 5.758, 7.236], [7.823, 0.014, 12.152], [3.242, 7.932, 6.444], [4.287, 6.706, 6.629], [5.09, 8.636, 11.062], [4.372, 2.923, 6.638], [5.309, 5.519, 8.842], [8.481, 2.57, 13.403], [1.643, 9.746, 10.966], [9.344, 9.93, 18.798], [5.899, 3.684, 17.056], [2.557, 3.469, 22.506], [4.308, 4.883, 22.992], [6.003, 8.554, 20.211], [0.718, 0.467, 18.759], [4.307, 10.13, 23.005], [6.062, 5.995, 22.712], [4.098, 0.637, 19.11], [9.556, 3.465, 22.51], [0.807, 4.88, 22.992], [0.877, 5.906, 19.352], [4.301, 7.367, 20.617], [2.557, 0.743, 22.709], [9.546, 8.544, 20.342], [4.306, 8.756, 24.477], [2.541, 8.508, 20.384], [7.803, 3.508, 24.465], [7.863, 0.8, 19.35], [5.258, 10.136, 15.89], [9.558, 2.214, 24.094], [2.557, 8.717, 22.522], [4.304, 3.511, 24.463], [0.808, 10.128, 23.005], [0.819, 0.344, 16.818], [7.76, 2.133, 20.811], [0.794, 4.336, 20.846], [9.385, 3.496, 20.411], [4.211, 9.886, 20.818], [7.809, 4.881, 22.995], [0.807, 6.315, 24.523], [7.834, 9.896, 20.88], [4.308, 1.072, 24.522], [6.054, 3.47, 22.508], [6.055, 8.718, 22.522], [10.174, 7.451, 18.502], [1.938, 3.973, 15.799], [0.808, 1.071, 24.524], [0.81, 3.509, 24.463], [9.624, 4.88, 18.902], [2.558, 7.462, 24.101], [4.525, 2.203, 20.3], [7.813, 6.314, 24.526], [9.557, 0.738, 22.714], [6.06, 0.743, 22.712], [7.286, 7.844, 15.783], [7.798, 4.671, 20.886], [5.886, 2.283, 15.525], [6.817, 2.458, 18.459], [9.559, 5.993, 22.708], [9.556, 8.714, 22.521], [4.307, 6.316, 24.521], [6.196, 3.462, 20.371], [7.806, 10.128, 23.007], [6.058, 2.219, 24.093], [9.065, 1.632, 14.596], [2.75, 3.348, 20.444], [6.043, 10.279, 19.001], [4.172, 4.769, 14.519], [2.558, 2.219, 24.091], [4.372, 4.676, 20.834], [2.556, 5.995, 22.707], [0.779, 9.856, 20.699], [2.162, 1.751, 19.436], [4.258, 5.998, 19.077], [7.808, 1.069, 24.527], [9.559, 7.461, 24.101], [0.808, 8.756, 24.477], [6.059, 7.464, 24.103], [5.495, 7.524, 18.395], [7.803, 8.755, 24.479], [5.982, 4.816, 18.841], [7.84, 10.048, 15.366], [9.779, 1.916, 19.205], [3.599, 1.465, 14.732], [4.469, 6.148, 11.365], [8.168, 6.343, 18.04], [5.151, 3.247, 13.304], [8.108, 6.111, 14.65], [7.601, 1.64, 12.316], [1.192, 1.907, 14.984], [7.454, 3.767, 13.752], [0.784, 7.25, 20.804], [4.951, 7.796, 15.837], [2.532, 4.69, 19.018], [9.632, 6.35, 16.088], [0.707, 7.981, 16.353], [3.165, 0.207, 12.033], [7.794, 7.52, 20.027], [2.613, 6.65, 15.775], [9.411, 10.25, 12.281], [2.452, 7.153, 18.756]]}, "structure_after_r2SCAN": {"cell_angstrom": [10.5, 10.5, 30.0], "elements": "O Si O O O O Si O O O Si O O O Si O O Si O Si O Si O O O Si O Si Si O Si Si O O O O Si O O O O O Si O O O O O Si Si Si Si O O O O O O O O Si O O Si Si Si O O Si O Si O O Hf O Hf Hf Hf Hf O Hf O Hf Hf O O Hf O Hf O Hf O Hf O O Hf O O O Hf O Hf O O O O O O O O O O Hf O O O O O O O O O O O Hf Hf Hf O Hf O O Hf O O O O Hf O Hf O Hf O O O Bi O O O Bi La Bi O La O O La O O La Bi O O O O", "tags": "01010000100110100100010101110100001000111101111011010101101111101001001111221122122112121211222211111221222112212122211112221221111212111222212111111111111111111111", "positions_angstrom": [[2.121, 7.28, 5.473], [6.479, 8.652, 10.195], [10.264, 1.556, 8.208], [4.242, 1.918, 17.079], [2.691, 8.242, 7.962], [8.355, 8.876, 7.027], [4.831, 10.38, 6.356], [0.05, 10.174, 6.247], [9.888, 3.251, 12.642], [6.27, 8.581, 8.595], [0.687, 0.964, 6.984], [5.249, 7.464, 13.434], [1.662, 2.529, 9.929], [10.127, 7.461, 5.844], [1.567, 8.254, 11.395], [0.096, 8.623, 8.26], [5.405, 4.219, 6.623], [4.979, 5.128, 10.332], [1.073, 3.748, 7.813], [0.381, 2.865, 8.967], [3.674, 9.359, 5.778], [10.119, 4.282, 11.367], [3.021, 3.514, 5.95], [7.254, 7.357, 10.835], [0.8, 4.905, 5.489], [4.653, 1.276, 15.613], [6.981, 5.169, 15.919], [2.36, 3.416, 11.076], [0.868, 6.426, 6.056], [3.907, 3.916, 10.703], [1.425, 3.586, 6.237], [3.498, 0.993, 8.579], [4.831, 1.484, 5.882], [4.603, 10.494, 7.949], [7.212, 10.049, 10.637], [6.742, 6.724, 6.865], [9.913, 8.779, 6.797], [4.023, 2.496, 8.181], [3.722, 0.93, 10.159], [4.152, 5.243, 16.674], [1.172, 10.507, 13.482], [9.034, 5.483, 11.548], [6.857, 8.356, 7.109], [6.429, 4.834, 11.048], [2.902, 8.042, 12.339], [9.811, 3.513, 9.979], [8.176, 5.586, 8.976], [1.055, 6.288, 7.675], [3.058, 5.201, 15.374], [7.786, 5.818, 10.431], [1.317, 7.613, 8.565], [10.387, 9.627, 13.075], [0.813, 2.128, 5.834], [0.334, 8.161, 12.475], [2.126, 0.716, 7.727], [9.62, 9.196, 14.474], [2.615, 2.475, 12.369], [6.137, 9.443, 6.113], [7.041, 10.023, 13.315], [1.424, 7.253, 10.144], [4.46, 7.603, 12.056], [1.243, 4.584, 11.44], [2.495, 9.939, 18.384], [5.452, 5.758, 7.236], [7.784, 0.156, 12.008], [3.242, 7.932, 6.444], [4.287, 6.706, 6.629], [5.055, 8.729, 11.023], [4.372, 2.923, 6.638], [5.309, 5.519, 8.842], [8.475, 2.676, 13.282], [1.65, 9.772, 10.869], [9.229, 10.079, 18.424], [5.774, 3.835, 16.699], [2.441, 3.615, 22.124], [4.191, 5.029, 22.61], [5.907, 8.704, 19.845], [0.607, 0.615, 18.402], [4.191, 10.276, 22.624], [5.945, 6.141, 22.33], [3.987, 0.79, 18.778], [9.44, 3.611, 22.128], [0.691, 5.026, 22.61], [0.772, 6.044, 18.965], [4.179, 7.521, 20.261], [2.44, 0.889, 22.328], [9.426, 8.686, 19.956], [4.19, 8.902, 24.095], [2.427, 8.65, 20.001], [7.687, 3.654, 24.083], [7.77, 0.964, 18.988], [5.207, 10.265, 15.737], [9.442, 2.36, 23.712], [2.44, 8.863, 22.14], [4.187, 3.657, 24.081], [0.692, 10.274, 22.624], [0.74, 0.489, 16.492], [7.656, 2.285, 20.455], [0.683, 4.494, 20.472], [9.276, 3.662, 20.016], [4.086, 10.042, 20.463], [7.693, 5.027, 22.614], [0.69, 6.461, 24.141], [7.741, 10.06, 20.515], [4.191, 1.218, 24.14], [5.938, 3.616, 22.126], [5.938, 8.864, 22.14], [10.086, 7.606, 18.112], [1.856, 4.163, 15.513], [0.692, 1.217, 24.142], [0.694, 3.655, 24.081], [9.557, 5.001, 18.495], [2.441, 7.608, 23.719], [4.414, 2.361, 19.953], [7.696, 6.46, 24.144], [9.441, 0.884, 22.332], [5.943, 0.889, 22.33], [7.255, 7.987, 15.611], [7.686, 4.826, 20.501], [5.86, 2.348, 15.215], [6.759, 2.637, 18.102], [9.442, 6.139, 22.326], [9.439, 8.86, 22.139], [4.191, 6.462, 24.139], [6.091, 3.599, 19.994], [7.69, 10.274, 22.626], [5.941, 2.365, 23.711], [8.988, 1.702, 14.467], [2.636, 3.493, 20.071], [5.934, 10.442, 18.671], [4.14, 4.743, 14.226], [2.442, 2.365, 23.71], [4.247, 4.831, 20.475], [2.44, 6.141, 22.325], [0.668, 9.996, 20.33], [2.058, 1.885, 19.096], [4.137, 6.129, 18.736], [7.691, 1.215, 24.145], [9.442, 7.607, 23.719], [0.691, 8.902, 24.095], [5.943, 7.61, 23.721], [5.385, 7.674, 18.069], [7.686, 8.901, 24.097], [5.822, 4.933, 18.478], [7.814, 10.219, 15.226], [9.678, 2.062, 18.855], [3.505, 1.472, 14.535], [4.275, 6.279, 11.181], [8.105, 6.514, 17.556], [5.227, 3.292, 12.994], [7.941, 6.267, 14.263], [7.582, 1.792, 12.168], [1.155, 2.096, 14.697], [7.497, 3.911, 13.605], [0.673, 7.383, 20.423], [4.895, 7.952, 15.646], [2.425, 4.821, 18.643], [9.529, 6.426, 15.688], [0.677, 8.053, 15.936], [3.122, 0.256, 12.006], [7.686, 7.686, 19.676], [2.592, 6.792, 15.336], [9.376, 10.381, 12.078], [2.348, 7.297, 18.365]]}, "run_times": ["melt and quench of 2 cells with the learned potential PET-MAD, 64 runs (164 atoms): 2,328 to 7,603 s each on 4 vCPUs (AMD EPYC, Intel Xeon).", "r²SCAN relaxation, 128 runs (164 atoms): 131 to 1,027 s each on 16 vCPUs (AMD EPYC, Intel Xeon).", "HSE06 single point, 4 runs (164 atoms): 417 to 1,067 s each on 16 vCPUs (AMD EPYC, Intel Xeon)."]}